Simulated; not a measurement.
{"formula": "TaNSe", "space_group": "R-3m", "property": "refractive index and optical absorption", "method": {"name": "r²SCAN+rVV10 by independent particles, moved to HSE06's gap, without excitons, local fields, phonons or spin–orbit coupling", "program": "dft", "known_error": "In our tests on 54 crystals with direct gaps over 1.2 eV, it missed the refractive index measured below the gap by 3% on average, while Abbe numbers were about a quarter too high, and absorption near the edge was often only half the measured."}, "notes": ["Local fields would lower the index and the absorption most for light polarised perpendicular to its layers. In our tests on four layered semiconductors, that index less the one within the layers was 0.2 to 0.6 too high, so a large birefringence may be half the real one, and a small one many times too small or of the wrong sign.", "Coordinates of k are in the reciprocal axes of the conventional cell.", "The remaining notes are on the crystal's structure and ground state.", "With spin–orbit coupling a gap in r²SCAN+rVV10 is usually too narrow, so it needn't be nearer the real one than the gap without."], "caution": "Some of these results are doubtful; see the notes after them.", "values": {"refractive_index_at_long_wavelengths": 3.54, "electronic_permittivity": 12.6, "refractive_index_at_589_nm": 4.05, "refractive_index_at_589_nm_by_polarisation": {"across c": 4.29, "along c": 3.58}, "birefringence_at_long_wavelengths": 0.588, "birefringence_at_589_nm": 0.702, "abbe_number": null, "onset_of_direct_absorption_at_1_per_μm_eV": 1.27, "onset_above_band_gap_eV": 0.67, "onset_of_direct_absorption_at_10_per_μm_eV": 1.52, "direct_absorption_at_589_nm_per_μm": 15, "efficiency_of_an_ideal_solar_cell_0.5_μm_thick_by_direct_absorption_percent": 11.8}, "structure": {"cell": {"a": 3.47, "c": 28.501}, "sites": [["Ta", "6c", 0, 0, 0.1189], ["N", "6c", 0, 0, 0.1945], ["Se", "6c", 0, 0, 0.3905]], "relaxed_in": "r²SCAN+rVV10", "starting_structure": "a calculated one from the Alexandria database"}, "ground_state": {"method": "r²SCAN+rVV10", "program": "dft", "energy_above_hull_meV_per_atom": 0, "magnetic_order": "none"}, "notes_on_the_results": {"notes": ["Every transition is moved up by 0.34 eV, which makes the least direct gap 0.76 eV, as in HSE06. The band gap in HSE06 is 0.59 eV, and without phonons nothing is absorbed between the two.", "The transition across r²SCAN+rVV10's least direct gap, at the zone-boundary point k = (0, 0, 1.5), is forbidden or nearly so: its Kane energy 2|p|²/m is under 0.01 eV. The first transition at that point whose mean Kane energy is 1 eV or more lies 0.59 eV higher.", "Direct absorption that is under 1 per μm, but can still matter in a thick piece, begins at the least direct gap of 0.76 eV.", "Some polarisation reaches 1 per μm at 1.27 eV, and at 1.52 eV all of them do, a spread of 0.26 eV. By axis, it is first reached at 1.27 eV across c and 1.52 eV along c.", "Up to 8 eV, the mean ε₂, smoothed by 0.1 eV, has peaks of 9.8 at 2.3 eV, 15 at 3.4 eV and 13 at 7.0 eV.", "Light of 589 nm lies above the direct gap, so the index there is the real part of a complex one, which we haven't tested and which can change fast with the wavelength. The mean index doesn't rise from 656 nm to 486, where it is 3.90 and 3.52, so it has no Abbe number.", "Sunlight (AM1.5G) offers 62.5 mA/cm² above the band gap of 0.59 eV, of which a film 500 nm thick on a mirror, with no reflection at its front, absorbs 40.7 by direct transitions. With only the radiative loss of a perfect absorber with that gap, a film's efficiency would be 11.8%.", "Spin–orbit coupling, which is left out, narrows the least direct gap by 0.23 eV, and may move the onsets by as much. A solar cell's efficiency could be far from this one.", "The onsets share the error of HSE06's gap. In our tests on 27 semiconductors to which it gave under 1 eV, HSE06 missed the measured gap by 0.2 eV on average.", "The remaining notes are on the crystal's structure and ground state.", "The crystal's relaxation moved far from the starting structure.", "In r²SCAN+rVV10, a gap as narrow as this crystal's is often half the real one, or less.", "Spin–orbit coupling takes the ground state's density of states at the Fermi level from 0.00 to 0.05 per eV per atom."]}, "run_times": {"this_property": ["HSE06 single point with band energies, 2 runs (6 atoms, 169 k-points): 17 s (bands at 2 k-points) and 17 s (bands at 3 k-points) on 16 vCPUs (AMD EPYC).", "HSE06 single point (6 atoms, 169 k-points): 10 s on 16 vCPUs (AMD EPYC).", "r²SCAN+rVV10 single point with independent-particle optics (6 atoms, 432 k-points, 65 bands, k·p interpolation between the k-points): 24 s on 4 vCPUs (AMD EPYC).", "r²SCAN+rVV10 single point with independent-particle optics (6 atoms, 432 k-points, 1 k-point for the optics, 18 empty bands): 13 s on 4 vCPUs (AMD EPYC).", "Together these used 14 vCPU-minutes."]}}